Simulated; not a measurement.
{"formula": "BaPbF6", "space_group": "R-3", "property": "dielectric response", "method": {"name": "r²SCAN perturbation theory, at 0 K", "program": "dft", "known_error": "In our tests of r²SCAN on salts of Pb or Bi, without spin–orbit coupling, the static permittivity was typically 17% from the measured one and up to 68% (12 crystals), and no electronic permittivity under 10 was compared with a measurement."}, "notes": ["The indices and the reflectance, at normal incidence, hold well below the gap and above the vibrations, and the polarisability is by Clausius and Mossotti's relation. A single permittivity is a mean over directions, and the single index and the reflectance follow from the mean electronic permittivity. The principal indices are listed lowest first, and the birefringence is their spread.", "Tensors have x along a and y in the plane of a and b, and a Born tensor is that of the atom at its site's listed position, with a row for each direction of the field.", "The listed frequencies are harmonic, at Γ and transverse, with each degenerate set given once. Stability away from Γ wasn't calculated.", "The remaining notes are on the crystal's structure and ground state.", "The gap of a halide in r²SCAN is typically 25 to 35% too narrow, by our tests."], "structure": {"cell": {"a": 7.449, "c": 7.517}, "sites": [["Ba", "3a", 0, 0, 0], ["Pb", "3b", 0, 0, 0.5], ["F", "18f", 0.059, 0.2379, 0.6768]], "relaxed_in": "r²SCAN", "starting_structure": "a calculated one from the Materials Cloud three-dimensional crystals database, as copied in the data set Massive Atomic Diversity"}, "values": {"static_permittivity": 9.65, "electronic_permittivity": 2.58, "ionic_permittivity": 7.06, "refractive_index": 1.61, "principal_refractive_indices": [1.588, 1.588, 1.646], "birefringence": 0.057, "reflectance_below_the_gap": 0.054, "electronic_polarisability_Å3_per_formula_unit": 9.94, "static_permittivity_tensor": [[9.87, 0, 0], [0, 9.87, 0], [0, 0, 9.2]], "electronic_permittivity_tensor": [[2.52, 0, 0], [0, 2.52, 0], [0, 0, 2.71]], "born_charges_e": [{"site": "Ba", "mean": 2.78, "tensor": [[2.79, -0.11, 0], [0.11, 2.79, 0], [0, 0, 2.75]]}, {"site": "Pb", "mean": 3.78, "tensor": [[3.65, 0.14, 0], [-0.14, 3.65, 0], [0, 0, 4.05]]}, {"site": "F", "mean": -1.09, "tensor": [[-0.75, 0.08, 0.1], [0.09, -1.39, -0.26], [0.04, -0.23, -1.13]]}], "infrared_active_frequencies_cm-1": [91, 106, 141, 164, 195, 217, 457, 478], "permittivity_that_each_adds": [2.38, 1.48, 1.85, 0.02, 0.3, 0.52, 0.37, 0.15], "other_optical_frequencies_cm-1": [123, 151, 215, 246, 428, 513], "highest_polar_longitudinal_frequency_cm-1": 525}, "ground_state": {"method": "r²SCAN", "program": "dft", "energy_above_hull_meV_per_atom": 0, "magnetic_order": "none"}, "notes_on_the_results": {"notes": ["Of the 7.06 that the ions add to the mean permittivity, 2.38 comes from the vibration at 91 cm⁻¹ (kinetic energy 69% Ba, 21% Pb and 10% F), 1.85 from that at 141 cm⁻¹ (80% F and 20% Pb) and 1.48 from that at 106 cm⁻¹ (69% Ba, 18% F and 13% Pb). The polar vibrations' mean frequency, weighted by what each adds and taken over inverse squares, is 115 cm⁻¹.", "The lowest optical vibration's kinetic energy is 69% Ba, 21% Pb and 10% F, and the highest one's 100% F.", "The structure's symmetry forbids piezoelectricity."]}, "run_times": {"this_property": ["r²SCAN DFPT Γ-point phonons, permittivity and Born charges with their ground state (8 atoms, 81 k-points, further k-points of its own for the field's response): 16 s on 16 vCPUs (AMD EPYC)."]}}